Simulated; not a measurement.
{"formula": "C10H16Br2N2Ni", "space_group": "P-1", "property": "effective masses", "method": {"name": "r²SCAN+rVV10 without spin–orbit coupling or phonons, as the bare bands' conductivity masses, averaged over each edge's carriers at 300 K", "program": "The DFT code and BoltzTraP2 26.3.1"}, "notes": ["A carrier's mass is the harmonic mean over directions.", "The distance to the next band is the least at one k-point, among the states within 0.1 eV of the edge.", "The moments are held in their order, which a real crystal may have lost at 300 K. Another order, even of nearly the same energy, can halve or double a heavy mass.", "Values are capped at 50 mₑ. A heavier mass is only rough, and the interpolation's noise can make it far too light.", "Coordinates of k are in the reciprocal axes of the conventional cell.", "The remaining notes are on the crystal's structure and ground state.", "Without a U, the gap in r²SCAN+rVV10 of a compound with moments on an open d shell can be several times too narrow.", "r²SCAN+rVV10 can choose the wrong magnetic order, or give one to a crystal that really has none."], "caution": "Some of these results are doubtful; see the notes after them.", "values": {"electron_mass_mₑ": "over 50", "electron_masses_by_direction_mₑ": {"at 5° from a": "over 50", "at 11° from c": "over 50", "at 12° from the normal to the ac plane": "over 50"}, "electron_density_of_states_mass_mₑ": 18, "effective_density_of_conduction_states_at_300_K_per_cm3": 1.9e+21, "conduction_bottom_at": "zone-boundary point k = (0.5, 0.5, 0)", "distance_to_the_next_conduction_band_of_its_spin_eV": 0.22, "hole_mass_mₑ": 7.7, "hole_masses_by_direction_mₑ": {"along c": 3.7, "along a": 8.5, "normal to the ac plane": "over 50"}, "hole_density_of_states_mass_mₑ": 7.2, "effective_density_of_valence_states_at_300_K_per_cm3": 4.9e+20, "valence_top_at": "zone-boundary point k = (0.5, 0, 0)", "distance_to_the_next_valence_band_of_its_spin_eV": 0.29}, "structure": {"cell": {"a": 7.84, "b": 8.446, "c": 10.318, "alpha": 75.7, "beta": 90.07, "gamma": 71.97}, "sites": [["N", "2i", 0.1995, 0.0401, 0.1901], ["N", "2i", 0.1953, 0.7009, 0.3822], ["H", "2i", -0.0063, 0.5385, 0.8152], ["H", "2i", 0.0477, 0.6473, 0.9278], ["H", "2i", 0.0729, 0.7162, 0.7547], ["H", "2i", 0.0536, 0.6692, 0.5488], ["H", "2i", 0.1321, 0.0537, 0.1007], ["H", "2i", 0.2108, 0.3518, 0.6308], ["H", "2i", 0.2631, 0.2005, 0.2923], ["H", "2i", 0.2726, 0.2846, -0.0127], ["H", "2i", 0.2596, 0.7663, 0.1027], ["H", "2i", 0.3038, 0.4172, 0.088], ["H", "2i", 0.4614, 0.21, 0.108], ["H", "2i", 0.4573, 0.9003, 0.2852], ["H", "2i", 0.4498, 0.9596, 0.1091], ["H", "2i", 0.4518, 0.2147, 0.4954], ["H", "2i", 0.4905, 0.6678, 0.1519], ["H", "2i", 0.4757, 0.6026, 0.7092], ["Ni", "2i", 0.0476, 0.9481, 0.3308], ["C", "2i", 0.0114, 0.3351, 0.1729], ["C", "2i", 0.1589, 0.6023, 0.4952], ["C", "2i", 0.2046, 0.2146, 0.1923], ["C", "2i", 0.2465, 0.4273, 0.54], ["C", "2i", 0.3185, 0.2844, 0.0875], ["C", "2i", 0.3242, 0.6292, 0.309], ["C", "2i", 0.3638, 0.7406, 0.1834], ["C", "2i", 0.3784, 0.9133, 0.1935], ["C", "2i", 0.3794, 0.3515, 0.4649], ["C", "2i", 0.4189, 0.4533, 0.3496], ["Br", "2i", 0.1479, 0.0821, 0.8461], ["Br", "2i", 0.2115, -0.002, 0.5283]], "relaxed_in": "r²SCAN+rVV10", "starting_structure": "a measured one from the Crystallography Open Database"}, "ground_state": {"method": "r²SCAN+rVV10", "program": "dft", "energy_above_hull_meV_per_atom": 133, "magnetic_order": "antiferromagnetic"}, "notes_on_the_results": {"notes": ["Electrons, whose edge lies at the zone-boundary point k = (0.5, 0.5, 0): 120 mₑ at 5° from a, 320 at 11° from c and 660 at 12° from the normal to the ac plane, with a harmonic mean of 230. Their density-of-states mass, with all bands and valleys, is 18.2 mₑ. At the edge's own wavevector, the next band of its spin lies 0.31 eV higher. Among the states within 0.1 eV of the edge, that vertical distance falls to about 0.22 eV.", "The valence band comes within 0.02 eV of its top at the zone-boundary point k = (0.5, 0.5, 0) too.", "Holes, whose edge lies at the zone-boundary point k = (0.5, 0, 0): 3.70 mₑ along c, 8.48 along a and 970 normal to the ac plane, with a harmonic mean of 7.71. Their band comes within 0.02 eV of that edge at the zone-boundary point k = (0.5, 0.5, 0), where the gap counts as direct. Their density-of-states mass, with all bands and valleys, is 7.20 mₑ. At the edge's own wavevector, the next band of its spin lies 0.47 eV lower. Among the states within 0.1 eV of the edge, that vertical distance falls to about 0.29 eV.", "The gap of these bands, 2.11 eV, is well under HSE06's, 3.84, but HSE06 can overstate the gaps of such compounds, so either may be the nearer.", "The remaining notes are on the crystal's structure and ground state.", "Its volume ends 6% smaller than in the measured structure from which it began. The calculation leaves out thermal and zero-point expansion."], "on_the_method": {"known_error": "We have no test on magnets or on crystals of molecules or on bands as narrow as its electrons' and holes', whose masses depend strongly on the functional, and whose real carriers often hop as small polarons."}}, "run_times": {"this_property": ["r²SCAN+rVV10 single point with band energies, 4 runs (62 atoms, 75 k-points, spin-polarised): from 1.7 min (bands at 51 k-points) to 11 min (bands at 320 k-points) on 16 vCPUs, summing to 18 min.", "BoltzTraP2, band interpolation and Boltzmann transport (62 atoms, 8 bands, 299 irreducible k-points): 4 s on 4 vCPUs (AMD EPYC).", "Together these used 4.9 vCPU-hours."]}}